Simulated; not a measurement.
{"material": "amorphous SiO₂/largely crystalline HfO₂ with an oxide layer of 75% U and 25% B", "family": "dipole layers between amorphous silica and largely crystalline hafnia", "design": {"dopant": "U", "codopant": "B", "share": 25}, "added_cations_1e14_per_cm2": {"B": 1.81, "U": 5.44}, "method": "Learned potentials made this structure. NEP89 quenched the two films, and PET-MAD relaxed them, and then, with every mass set to 25 u, melted the middle of the stack at 5000 K, held it at 3200 K for 4.5 ps, cooled it to 1400 K in 9 ps and then to 100 K, and relaxed it. r²SCAN at 500 eV (PAW, Γ point, dipole correction) then relaxed it for up to 12 steps, towards 0.12 eV/Å. Atoms tagged 0 stayed where the potentials put them, and those tagged 2 moved as one body. The undoped stacks' and crystalline oxides' values were calculated beforehand in the DFT code, with the same PAW files. A threshold shift is the vacuum step of a blank, which is the same stack with a layer of HfO₂, less this stack's.", "check_against_measurements": "This method missed its check: for six elements, differences between mean shifts were 0.32 V off, where 0.25 was allowed and predicting no change gives 0.44. That supports a large change's direction, and not its size. The other quantities are unchecked. No measured shift was compared for B. No measured shift was compared for U.", "limits": "There is no silicon channel, gate metal or fixed charge, and the layer was put at the interface by hand. The potentials have no explicit long-range electrostatics. PET-MAD's energies favour large dipoles more than r²SCAN's do, so it probably exaggerates differences between layers. The slab's free faces can set its gap. The melt's height is fixed by an assumed volume for each oxide, which the added thickness mostly repeats.", "note": "This is one small glass. Its step scatters from glass to glass by 0.6 to 1.2 V, depending on the layer, so only the mean of many is a prediction. A state's shares are as the DFT code divides it among the atoms, and another division would give other shares.", "zero_of_the_shifts": "The blank only adds HfO₂ to HfO₂, which should shift nothing, yet its vacuum step lies 0.26 ± 0.05 V from that of the stack with no layer, for an unknown cause. So the zero of these shifts is unsure by about that much, and those from the blank were mostly more negative than the measured ones.", "threshold_shift_of_all_cells_V": {"mean": -0.336, "standard_error": 0.064, "cells": 117, "mean_from_the_stack_with_no_layer": -0.076}, "r2SCAN": {"vacuum_step_hafnia_less_silica_eV": -0.154, "slab_gap_eV": 0.669, "highest_filled_state_shares": {"O": 0.95, "Si": 0.0, "Hf": 0.05, "U": 0.0, "B": 0.0}, "lowest_empty_state_shares": {"O": 0.1, "Si": 0.0, "Hf": 0.0, "U": 0.89, "B": 0.0}, "threshold_shift_V": -1.261, "largest_force_left_eV_per_angstrom": 0.093, "dopants": {"B": {"effective_coordination_number": 3.0, "oxygen_bond_angstrom": 1.368, "share_of_its_oxygens_on_Si": 0.67, "share_of_its_oxygens_on_Hf": 0.17}, "U": {"effective_coordination_number": 4.02, "oxygen_bond_angstrom": 1.966, "share_of_its_oxygens_on_Si": 0.04, "share_of_its_oxygens_on_Hf": 0.67}}, "Si_O_Si_bridges": 41, "oxygens_on_one_Si": 14, "O_O_bonds": 0}, "structure_from_the_learned_potentials": {"cell_angstrom": [10.5, 10.5, 30.0], "elements": "O O O O O Si Si O Si Si Si O Si Si O O O Si O Si Si O O Si Si Si O O O O O Si O O O O O O O O Si O O O Si O O O O O O O O Si O O O Si Si O Si Si Si O Si O Si O O O O O Hf O O O Hf O Hf O O O O O O O Hf O O O Hf Hf O O O O Hf O O O O O O Hf Hf O Hf O Hf O O Hf O O Hf Hf O O Hf O Hf O Hf O Hf O Hf O O Hf O Hf O O Hf O O O O O O O Hf Hf U U O U O O O O O O U O O B O O O O O O O O O O O O U U B", "tags": "10101100000011110010110100110001001100111010000101011100101101001011011021122222121211221221222121211111111222211122211221121112221212122121121111111111111111111111111111111", "positions_angstrom": [[9.564, 7.438, 10.178], [6.463, 9.793, 5.192], [8.256, 6.09, 12.107], [7.145, 3.904, 5.573], [6.049, 2.183, 13.054], [9.328, 0.81, 8.949], [5.062, 9.721, 6.03], [4.737, 3.018, 6.116], [2.286, 0.317, 6.109], [1.471, 7.931, 7.378], [6.609, 5.971, 8.465], [3.157, 4.156, 7.846], [1.879, 5.337, 11.909], [9.514, 6.077, 11.039], [1.274, 8.152, 8.969], [8.562, 0.509, 12.357], [5.326, 6.929, 8.09], [5.747, 4.28, 6.307], [4.174, 8.185, 11.059], [3.699, 2.698, 7.306], [0.191, 8.625, 10.062], [2.311, 5.146, 10.336], [3.79, 0.089, 5.474], [1.101, 4.266, 16.691], [8.681, 3.822, 6.141], [6.807, 9.943, 8.459], [0.898, 8.846, 11.482], [7.053, 9.378, 17.477], [4.597, 8.189, 5.92], [6.177, 4.528, 7.858], [0.676, 4.201, 8.484], [3.923, 1.852, 10.017], [8.748, 3.639, 7.76], [8.982, 10.395, 5.253], [5.663, 6.938, 16.494], [6.752, 6.019, 10.044], [1.889, 9.407, 6.821], [8.011, 6.479, 7.744], [9.747, 2.202, 9.683], [7.696, 0.733, 8.923], [2.154, 4.04, 9.157], [4.516, 2.015, 8.524], [6.14, 10.018, 14.525], [9.978, 0.842, 7.469], [9.97, 1.032, 5.853], [5.452, 10.163, 7.569], [8.366, 7.775, 5.43], [2.45, 2.579, 9.88], [2.732, 6.909, 7.126], [2.947, 6.379, 12.573], [0.962, 0.732, 5.245], [0.572, 6.774, 14.647], [3.99, 0.262, 10.369], [4.27, 7.295, 12.422], [9.45, 2.54, 5.494], [2.49, 1.681, 6.983], [5.588, 6.346, 12.392], [7.912, 9.303, 5.771], [4.994, 9.562, 10.818], [6.237, 9.272, 9.81], [9.066, 6.73, 6.484], [6.759, 5.599, 11.597], [4.341, 6.862, 6.781], [4.889, 5.607, 5.876], [7.416, 10.276, 18.877], [9.337, 5.275, 5.803], [9.733, 3.687, 9.026], [8.43, 2.904, 18.006], [0.046, 7.358, 6.815], [0.351, 5.973, 11.945], [9.283, 4.758, 10.142], [7.828, 9.237, 7.405], [9.514, 9.44, 23.268], [1.028, 7.428, 19.633], [4.763, 2.682, 11.11], [0.126, 0.69, 22.989], [6.845, 7.69, 24.359], [5.694, 2.44, 24.798], [4.254, 2.438, 23.279], [2.886, 9.432, 24.741], [6.347, 0.961, 18.438], [0.442, 5.941, 24.804], [6.848, 5.87, 21.201], [5.694, 5.944, 24.798], [3.011, 7.112, 15.706], [3.548, 6.055, 18.913], [6.846, 4.191, 24.364], [2.884, 5.935, 24.752], [4.071, 6.156, 21.201], [0.127, 4.188, 22.992], [9.511, 2.44, 23.271], [7.774, 7.711, 20.727], [2.849, 0.689, 22.793], [5.374, 4.188, 22.983], [2.885, 2.431, 24.757], [6.441, 3.611, 19.915], [9.512, 5.94, 23.267], [3.321, 1.526, 18.528], [0.442, 2.438, 24.808], [0.898, 1.019, 19.841], [9.112, 2.519, 20.991], [2.75, 4.277, 16.537], [0.914, 2.856, 17.541], [0.546, 2.695, 13.731], [9.957, 2.292, 19.152], [3.887, 2.129, 21.011], [10.481, 9.433, 19.58], [5.376, 7.686, 22.973], [4.257, 5.936, 23.278], [2.852, 7.676, 22.793], [8.133, 2.444, 24.736], [6.52, 2.959, 17.997], [8.096, 5.623, 18.648], [6.133, 7.266, 19.275], [1.594, 7.686, 24.378], [1.592, 4.185, 24.384], [8.102, 4.19, 22.779], [4.117, 9.415, 21.012], [7.279, 7.234, 17.539], [8.102, 0.694, 22.779], [6.843, 0.691, 24.362], [0.308, 4.065, 15.279], [10.094, 6.135, 19.007], [8.133, 9.441, 24.729], [2.99, 7.645, 20.281], [1.059, 0.969, 12.62], [5.405, 5.473, 19.854], [2.849, 4.178, 22.8], [0.443, 9.438, 24.805], [4.259, 9.437, 23.27], [5.416, 4.636, 17.807], [1.594, 0.686, 24.38], [9.338, 6.139, 21.055], [0.13, 7.691, 22.984], [8.248, 4.356, 20.67], [5.694, 9.44, 24.792], [8.134, 5.944, 24.731], [9.458, 9.166, 21.182], [8.104, 7.688, 22.777], [8.817, 7.198, 16.227], [9.854, 0.907, 14.554], [5.372, 0.69, 22.977], [4.042, 5.926, 17.021], [5.799, 0.218, 16.408], [0.072, 9.903, 13.134], [2.154, 8.68, 16.494], [7.285, 1.634, 15.715], [9.444, 6.053, 14.669], [1.039, 9.881, 17.564], [5.686, 9.955, 12.244], [5.016, 2.143, 16.578], [3.844, 10.34, 16.348], [1.5, 9.387, 14.772], [3.152, 8.32, 18.172], [2.878, 0.593, 20.618], [6.604, 4.02, 11.733], [7.009, 9.528, 20.207], [5.79, 2.945, 11.968], [1.716, 3.946, 12.694], [9.183, 3.079, 13.3], [7.89, 5.17, 14.782], [9.408, 8.542, 13.585], [0.577, 5.654, 17.301], [1.786, 9.433, 20.627], [4.585, 8.364, 13.64], [8.995, 7.994, 18.947], [9.925, 10.014, 9.703], [8.973, 0.312, 18.868], [10.2, 4.25, 19.594], [2.174, 1.957, 15.038], [7.874, 1.43, 13.857], [2.89, 1.838, 16.758], [5.454, 9.426, 13.489]]}, "structure_after_r2SCAN": {"cell_angstrom": [10.5, 10.5, 30.0], "elements": "O O O O O Si Si O Si Si Si O Si Si O O O Si O Si Si O O Si Si Si O O O O O Si O O O O O O O O Si O O O Si O O O O O O O O Si O O O Si Si O Si Si Si O Si O Si O O O O O Hf O O O Hf O Hf O O O O O O O Hf O O O Hf Hf O O O O Hf O O O O O O Hf Hf O Hf O Hf O O Hf O O Hf Hf O O Hf O Hf O Hf O Hf O Hf O O Hf O Hf O O Hf O O O O O O O Hf Hf U U O U O O O O O O U O O B O O O O O O O O O O O O U U B", "tags": "10101100000011110010110100110001001100111010000101011100101101001011011021122222121211221221222121211111111222211122211221121112221212122121121111111111111111111111111111111", "positions_angstrom": [[9.578, 7.439, 10.181], [6.463, 9.793, 5.192], [8.266, 6.132, 12.109], [7.145, 3.904, 5.573], [6.182, 2.054, 12.842], [9.331, 0.808, 8.95], [5.062, 9.721, 6.03], [4.737, 3.018, 6.116], [2.286, 0.317, 6.109], [1.471, 7.931, 7.378], [6.609, 5.971, 8.465], [3.157, 4.156, 7.846], [1.868, 5.323, 11.892], [9.52, 6.087, 11.052], [1.278, 8.16, 8.972], [8.739, 0.276, 12.387], [5.326, 6.929, 8.09], [5.747, 4.28, 6.307], [4.127, 8.217, 11.047], [3.699, 2.698, 7.306], [0.194, 8.632, 10.073], [2.311, 5.148, 10.323], [3.79, 0.089, 5.474], [0.933, 4.347, 16.632], [8.681, 3.822, 6.141], [6.807, 9.943, 8.459], [0.873, 8.853, 11.515], [6.911, 9.563, 17.478], [4.597, 8.189, 5.92], [6.177, 4.528, 7.858], [0.676, 4.201, 8.484], [3.947, 1.889, 10.029], [8.748, 3.639, 7.76], [8.982, 10.395, 5.253], [5.686, 6.829, 16.4], [6.752, 6.011, 10.041], [1.889, 9.407, 6.821], [8.011, 6.479, 7.744], [9.747, 2.203, 9.682], [7.696, 0.734, 8.924], [2.154, 4.035, 9.152], [4.516, 2.015, 8.524], [6.012, 9.989, 14.586], [9.978, 0.842, 7.469], [9.97, 1.032, 5.853], [5.452, 10.163, 7.569], [8.366, 7.775, 5.43], [2.457, 2.579, 9.882], [2.732, 6.909, 7.126], [2.958, 6.336, 12.564], [0.962, 0.732, 5.245], [0.795, 6.833, 14.698], [4.067, 0.32, 10.446], [4.235, 7.311, 12.399], [9.45, 2.54, 5.494], [2.49, 1.681, 6.983], [5.6, 6.438, 12.375], [7.912, 9.303, 5.771], [5.019, 9.56, 10.842], [6.24, 9.269, 9.809], [9.066, 6.73, 6.484], [6.773, 5.662, 11.611], [4.341, 6.862, 6.781], [4.889, 5.607, 5.876], [7.251, 10.454, 18.886], [9.337, 5.275, 5.803], [9.732, 3.691, 9.03], [8.28, 3.046, 17.989], [0.046, 7.358, 6.815], [0.363, 5.982, 11.954], [9.294, 4.761, 10.154], [7.828, 9.237, 7.405], [9.337, 9.642, 23.299], [0.914, 7.795, 19.217], [4.787, 2.807, 11.054], [-0.05, 0.892, 23.019], [6.668, 7.892, 24.39], [5.517, 2.642, 24.829], [4.078, 2.64, 23.309], [2.709, 9.634, 24.772], [6.203, 1.147, 18.427], [0.265, 6.142, 24.835], [6.705, 6.09, 21.187], [5.518, 6.145, 24.829], [3.025, 7.62, 16.109], [3.502, 6.673, 18.707], [6.669, 4.393, 24.395], [2.708, 6.137, 24.783], [3.866, 6.366, 21.138], [-0.05, 4.39, 23.022], [9.334, 2.642, 23.302], [7.611, 7.947, 20.759], [2.672, 0.89, 22.824], [5.197, 4.39, 23.013], [2.709, 2.633, 24.788], [6.352, 3.841, 19.974], [9.336, 6.142, 23.298], [3.232, 1.886, 18.56], [0.265, 2.64, 24.839], [0.756, 1.198, 19.88], [8.978, 2.714, 20.992], [2.58, 4.457, 16.507], [0.781, 2.982, 17.53], [0.515, 2.692, 13.707], [9.804, 2.498, 19.158], [3.714, 2.25, 21.017], [10.283, 9.639, 19.652], [5.199, 7.888, 23.004], [4.08, 6.138, 23.308], [2.675, 7.878, 22.823], [7.956, 2.646, 24.767], [6.378, 3.142, 18.108], [7.982, 5.785, 18.476], [6.094, 7.457, 19.209], [1.417, 7.888, 24.408], [1.416, 4.387, 24.415], [7.925, 4.392, 22.81], [3.95, 9.609, 21.114], [7.215, 7.413, 17.474], [7.925, 0.896, 22.81], [6.666, 0.893, 24.392], [0.227, 4.102, 15.182], [9.896, 6.338, 18.923], [7.956, 9.643, 24.76], [2.814, 7.958, 20.337], [1.15, 0.914, 12.737], [5.256, 5.751, 19.863], [2.673, 4.38, 22.831], [0.266, 9.64, 24.836], [4.082, 9.638, 23.301], [5.087, 4.702, 17.991], [1.418, 0.888, 24.41], [9.2, 6.374, 20.993], [-0.047, 7.893, 23.014], [8.127, 4.561, 20.738], [5.517, 9.642, 24.822], [7.957, 6.146, 24.762], [9.257, 9.362, 21.213], [7.927, 7.89, 22.807], [8.942, 7.542, 16.378], [9.835, 0.911, 14.613], [5.195, 0.892, 23.007], [3.986, 6.009, 16.955], [5.71, 0.394, 16.39], [0.206, 9.84, 13.293], [2.04, 9.004, 16.93], [7.224, 1.63, 15.567], [9.596, 6.31, 14.848], [0.918, 10.37, 17.581], [5.741, 9.845, 12.28], [4.937, 2.332, 16.542], [3.724, 10.541, 16.423], [1.392, 9.51, 15.059], [3.06, 9.303, 18.737], [2.696, 0.719, 20.636], [6.606, 4.098, 11.829], [6.812, 9.743, 20.222], [5.847, 2.972, 11.901], [1.684, 3.917, 12.651], [9.137, 2.924, 13.181], [8.014, 5.496, 14.966], [9.476, 8.499, 13.725], [0.283, 5.704, 17.171], [1.499, 9.579, 20.882], [4.466, 8.362, 13.646], [8.814, 8.195, 19.003], [9.936, 10.006, 9.671], [8.81, 0.489, 18.891], [10.04, 4.461, 19.573], [2.15, 2.081, 15.058], [7.916, 1.295, 13.777], [2.821, 2.044, 16.792], [5.386, 9.384, 13.528]]}, "run_times": ["melt and quench of 2 cells with the learned potential PET-MAD, 64 runs (173 atoms): 2,401 to 6,276 s each on 4 vCPUs (AMD EPYC, Intel Xeon).", "r²SCAN relaxation, 126 runs (173 atoms): 574 to 7,458 s each on 16 vCPUs (AMD EPYC, Intel Xeon).", "HSE06 single point, 4 runs (173 atoms): 693 to 2,666 s each on 16 vCPUs (AMD EPYC, Intel Xeon)."]}